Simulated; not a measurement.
{"formula": "ZrNi", "space_group": "Cmcm", "property": "sound speeds, the Debye temperature, and rough estimates of the thermal conductivity", "method": {"name": "Christoffel's equation for sound, starting from the crystal as relaxed in revPBE+D3", "program": "dft", "run_in": "revPBE+D3", "by_quantity": ["Debye temperature, longitudinal speed of sound, transverse speed of sound: revPBE+D3, from the elastic constants"], "in_general": "The elastic constants, from strained cells in the ground state's own method, give the speeds and the Debye temperature. Cahill's model gives the conductivity of a glass, and Slack's formula a rough one for the crystal, with no scattering calculated and the anharmonicity guessed from Poisson's ratio. In our test on 51 measured crystals, with r²SCAN's elastic constants, Slack's was typically off by a factor of 2.6, either way. The ground state's own program gives the stresses. Our own scripts fit the elastic constants to them, and apply the published formulas."}, "values": {"longitudinal_sound_speed_of_a_polycrystal_in_km/s": 5.08, "shear_sound_speed_of_a_polycrystal_in_km/s": 2.2, "Debye_mean_of_the_sound_speeds_in_km/s": 2.42, "highest_sound_speed_in_any_direction_in_km/s": 5.81, "lowest_sound_speed_in_any_direction_in_km/s": 0.91, "acoustic_impedance_of_a_polycrystal_in_MRayl": 39.5, "Debye_temperature_from_the_elastic_constants_in_K": 286, "least_lattice_thermal_conductivity_at_300_K_by_Cahill's_model_in_W/(m_K)": 0.75, "lattice_thermal_conductivity_at_300_K_by_Slack's_formula_in_W/(m_K)": null}, "structure": {"cell": {"a": 3.222, "b": 9.837, "c": 4.037}, "sites": [["Zr", "4c", 0, 0.1404, 0.25], ["Ni", "4c", 0, 0.4161, 0.25]], "relaxed_in": "revPBE+D3", "starting_structure": "a measured one from the Crystallography Open Database"}, "notes_on_the_results": {"notes": ["Sound, from the elastic constants by the DFT code's revPBE+D3: in a polycrystal 5.08 km/s lengthwise and 2.20 in shear, from a bulk modulus of 150 GPa, a shear modulus of 37.7 GPa and a density of 7.78 g/cm³. Its acoustic impedance is 39.5 MRayl.", "The three waves' speeds in km/s are 4.94, 3.17 and 0.91 along a; 5.40, 3.42 and 0.91 along b; 5.32, 3.42 and 3.17 along c. Over all directions they range from 0.91 to 5.81.", "Debye temperature: 286 K, from a mean speed of 2.42 km/s, which is over the single crystal's directions and weights the slowest waves most.", "Cahill's model gives 0.75 W/(m K) at 300 K for the conductivity that its lattice would have as a glass, which is roughly the least that it could have.", "In revPBE+D3 it is a metal, whose electrons carry and scatter heat, so Slack's estimate is left out."]}, "run_times": {"this_calculation": ["revPBE+D3 relaxation in a fixed cell for the elastic constants, 6 runs (4 atoms, 9,522 k-points): from 54 s to 1.7 min (both of those: 5 steps) on 16 vCPUs, summing to 8.2 min."]}}